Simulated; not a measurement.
{"formula": "CoIr3", "space_group": "P-6m2", "property": "magnetic moments under pressure", "method": {"name": "r²SCAN, from cells of slightly less and more volume with the shape and atoms relaxed, at 0 K", "program": "dft", "known_error": "In our tests of r²SCAN on three strongly magnetic metals, the net moment's fall with pressure was within 12% of the measured one in two of them, but three times too small in YFe₂, and in 29 crystals whose d ln m/d ln V was 1 or more, another meta-GGA found no magnetic order in half, and typically differed by a factor of two in the rest."}, "notes": ["The values leave out spin–orbit coupling.", "The remaining notes are on the crystal's structure and ground state.", "r²SCAN puts the magnetic metals Cr, Fe and Co too low in energy beside many of their compounds, so one that has been made can seem unstable, most of all where that element is among its competing phases.", "r²SCAN can give a metal moments that are too large, or that the real one lacks, and can choose the wrong order."], "caution": "The crystal's structure or ground state is in some doubt; see the notes after the results.", "structure": {"cell": {"a": 2.7, "c": 8.592}, "sites": [["Co", "1a", 0, 0, 0], ["Ir", "1b", 0, 0, 0.5], ["Ir", "2h", "1/3", "2/3", 0.2393]], "relaxed_in": "r²SCAN", "starting_structure": "a calculated one from the Alexandria database"}, "values": {"log_moment_slope_with_log_volume": 1.02, "hydrostatic_bulk_modulus_GPa": 326}, "ground_state": {"method": "r²SCAN", "program": "dft", "energy_above_hull_meV_per_atom": 48, "magnetic_order": "antiferromagnetic", "kind_of_order_is_decided_in_this_method": false}, "notes_on_the_results": {"notes": ["With 2% less and more volume (steps of 0.02 in ln V), and the shape and atoms relaxed, in the same magnetic order, the pressure changes by +6.83 and −6.19 GPa, which is a bulk modulus of 326 GPa. Each 1% of volume changes a by 0.32% and c by 0.36%.", "The integral of the spin density's size, which is 0.76 μB per atom, changes by −2.07% when squeezed and by +2.00% when stretched, so d ln m/d ln V is 1.02.", "The remaining notes are on the crystal's structure and ground state.", "Another structure of this formula, one built by analogy with a form of NiIr₃, in space group I4/mmm, lies 45 meV per atom below the crystal.", "The magnetic order is undecided, since the lowest states are too close to rank with confidence."]}, "run_times": {"this_property": ["r²SCAN relaxation in a fixed cell, 5 runs (8 atoms, 972 k-points, spin-polarised): from 29 s (1 step) to 45 s (3 steps) on 16 vCPUs (Intel Xeon), summing to 3.0 min."]}}